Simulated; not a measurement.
{"fragment": "MoOBr", "formula": "MoOBr", "face": "Mo₃Si(110)", "about": "Part of a network of reactions for the thermal atomic layer deposition of Mo3Si on itself. The slab was cut from the crystal at rev-vdW-DF2's lattice (a = 4.891 Å), and is 6.7 Å thick, with its lowest 44% of atoms held and Si outermost. In rev-vdW-DF2 it had the lowest surface energy of 15 endings of 5 low-index faces that aren't polar, each in its smallest cell, at chemical potentials midway between those of the film's equilibria with its two neighbouring solids. In rev-vdW-DF2's tests of this slab with Cl, CO and an adatom, a finer k-mesh than the energies' moved an energy of adsorption by up to 0.008 eV (0.5%), a wider cell (where the site was the same) by 0.005 eV (0.3%), and more held layers by 0.05 eV (3.1%), where the percentages are of those energies' mean size.", "method": "Plane-wave PAW DFT. rev-vdW-DF2 made the structures and vibrations, from starts that learned potentials proposed, and r²SCAN+rVV10, optB88-vdW and RPBE are single points on those structures. optB88-vdW is close kin to rev-vdW-DF2, so their agreement shows little, and RPBE has no dispersion, so it binds large fragments too weakly. A star marks what is adsorbed. Each fragment is alone in its cell on a clean face, where a film that grows is crowded and rough. Energies are electronic, with no zero-point energy unless they say so. The slab is Mo48Si24, with its lowest 32 atoms held, in a cell of 1.35 nm² by 22.5 Å, with a dipole correction. Its k-mesh is 2×2 shifted for structures and 3×3 shifted for energies, which are extrapolated from a Gaussian smearing of 0.2 eV. Each energy had a search for lower electronic states. rev-vdW-DF2's also tested for a magnet, and the other methods have spin only where it found one. Free molecules and solids were relaxed in rev-vdW-DF2 too, in cells and meshes of their own, and each method has one cutoff for them and the slab. Atoms count as bonded within 1.22 times the sum of their covalent radii plus 0.1 Å, and hollows of different stacking aren't told apart. Wavenumbers are with the slab held still, so by the reduced mass the stretch of a bond to one of its atoms is too low, by up to about half where that atom is much the lighter.", "search": "The learned potential PET-MAD relaxed 112 starts, which were made by docking it at random sites. It then tried 64 changes to the lowest. Another learned potential relaxed 144 more starts. DFT relaxed 5 of the proposed structures.", "known_errors": ["Against 9 binding energies of H, O and small molecules on Ru, Rh and Ir, derived from measurements, the mean absolute error was 0.33 eV (29% of the mean size) in rev-vdW-DF2, 0.49 (43%) in r²SCAN+rVV10, 0.33 (29%) in optB88-vdW and 0.29 (25%) in RPBE. In rev-vdW-DF2, all of them were too strong. RPBE's error is mostly that of NH₃ and two alkanes, which it binds too weakly or not at all. In rev-vdW-DF2, 7 differences between them of over 0.2 eV (0.61 on average) were 25% off, and 100% had the right sign. So rev-vdW-DF2 missed our pass mark (0.2 eV and 25%, with differences under 50% off and 85% right in sign). Trends between faces are barely tested. No measured case had a halogen, a precursor or a large ligand, or was on Mo or a compound.", "In all 26 whole reactions that were checked against tabulated enthalpies (of metal halides, carbonyls and RuO₄), all four methods put the way from the gaseous precursor to the film too far uphill, by a mean 1.6 to 1.9 eV a molecule (47% to 57% of the mean size). Their spread doesn't show this error, and how it's shared among the steps is unknown.", "A random 75 early fragments were searched again, about three times as hard and from another seed. In rev-vdW-DF2 that found a state over 0.1 eV lower (3% of a mean formation energy) in 6 of them, by at most 0.8 eV. The larger ones among them had had about 50 to 65 starts on PET-MAD, where later ones have 112."], "first_starts_that_became_something_else_on_PET-MAD": {"MoBr* + O*": 1, "MoO* + Br*": 1}, "adsorption_energy_eV": {"reaction": "MoOBr(g) → MoOBr*", "unpaired_electrons_in_the_gas": 3, "rev-vdW-DF2": -5.27, "r²SCAN+rVV10": -5.16, "optB88-vdW": -5.16, "RPBE": -3.97, "range": "1.30 eV, 27% of their mean size (0.11 eV without RPBE)", "signs": "agree"}, "formation_energy_eV": {"reaction": "Mo(solid) + HBr(g) + H2O(g) → MoOBr* + 1.5 H2(g)", "rev-vdW-DF2": -1.88, "r²SCAN+rVV10": -1.97, "optB88-vdW": -2.06, "RPBE": -1.3, "range": "0.76 eV, 42% of their mean size (0.18 eV without RPBE)", "signs": "agree"}, "desorption": {"about": "Whole, by detailed balance with an ideal gas, assuming that every collision sticks with no barrier, on 15 sites a nm². It may react sooner. The adsorbate's atoms vibrate harmonically on a rigid slab, with imaginary modes and those under 50 cm⁻¹ raised to that, which understates the entropy of what is loosely bound.", "°C": [200, 300, 400], "rev-vdW-DF2_zero_point_change_on_adsorbing_eV": 0.04, "free_energy_of_adsorption_at_10_Pa_eV": {"rev-vdW-DF2": [-3.8, -3.5, -3.21], "r²SCAN+rVV10": [-3.69, -3.39, -3.1], "optB88-vdW": [-3.68, -3.39, -3.1], "RPBE": [-2.5, -2.2, -1.91]}, "log10_rate_constant_per_s": {"rev-vdW-DF2": [-36.7, -27.1, -20.3], "r²SCAN+rVV10": [-35.5, -26.1, -19.5], "optB88-vdW": [-35.5, -26.1, -19.5], "RPBE": [-22.8, -15.6, -10.6], "range": [13.9, 11.5, 9.7], "range_without_RPBE": [1.2, 1.0, 0.8]}}, "in_rev-vdW-DF2": {"bonded": "Mo to 3 Mo and 2 Si; O to 1 Mo and 1 Si", "bonds_to_the_slab_Å": {"Mo1–Si(s)": [2.46, 2.52], "Mo1–Mo(s)": [2.69, 2.75, 3.11], "O3–Si(s)": [1.74], "O3–Mo(s)": [2.24]}, "own_bonds_Å": {"Mo1–Br2": 2.44, "Mo1–O3": 2.01}, "bader_charge_e": -0.99, "bader_charges_e": {"Mo1": 0.79, "Br2": -0.46, "O3": -1.33}, "work_function_eV": {"clean": 4.7, "with_it": 5.03}, "d_band_centre_of_the_bonded_atoms_when_clean_eV": -0.36, "largest_move_of_a_slab_atom_Å": 0.14, "wavenumbers_cm-1": "28 37 94 157 185 242 268 420 520", "poses_and_their_eV_above_it_on_the_structures_mesh": [["Mo to 3 Mo and 2 Si; O to 1 Mo and 1 Si", 0.0], ["Mo to 3 Mo and 3 Si; O to 1 Si", 0.01], ["Mo to 3 Mo and 2 Si; Br to 1 Mo; O to 1 Mo and 1 Si", 0.04], ["Mo to 4 Mo and 2 Si; Br to 1 Mo; O to 1 Mo", 0.21]], "structure_Å": "Mo1 0.00 0.00 1.02; Br2 0.41 -1.18 3.11; O3 -0.54 1.93 1.15; Mo(s) 0.39 -0.83 -1.58; Mo(s) -1.62 0.58 -1.57; Mo(s) 0.82 1.96 -0.63; Si(s) 2.35 -0.08 0.10; Si(s) -1.67 -1.55 0.08; Si(s) -1.61 2.79 0.08"}, "run_times": ["a search for a fragment's poses with the learned potential PET-MAD (75 atoms): 436 s on 16 vCPUs (AMD EPYC).", "relaxations with a learned potential, and not DFT (75 atoms): 16 s on one shared H100.", "rev-vdW-DF2 relaxation of a slab, 6 runs (72 to 75 atoms): 31 to 172 s each on 16 vCPUs (AMD EPYC).", "rev-vdW-DF2 single point on a slab, with a search for lower electronic states, 4 runs (72 to 75 atoms): 19 to 415 s each on 16 vCPUs (AMD EPYC).", "r²SCAN+rVV10 single point on a slab, with a search for lower electronic states, 2 runs (72 to 75 atoms): 95 to 213 s each on 16 vCPUs (AMD EPYC).", "optB88-vdW single point on a slab, with a search for lower electronic states, 2 runs (72 to 75 atoms): 30 to 49 s each on 16 vCPUs (AMD EPYC).", "RPBE single point on a slab, with a search for lower electronic states, 2 runs (72 to 75 atoms): 39 to 73 s each on 16 vCPUs (AMD EPYC).", "rev-vdW-DF2 force constants of an adsorbate by finite differences in the DFT code (75 atoms): 303 s on 16 vCPUs (AMD EPYC)."]}